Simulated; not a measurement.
{"formula": "MgCdTe2", "space_group": "I-42d", "property": "point defect", "of": {"defect": "N on Te's site"}, "method": {"name": "r²SCAN+rVV10 supercell at one k-point, searched from several starting structures in PBEsol, corrected for its size, and set against HSE06's band edges", "program": "VASP 6.6.1, with our DFT code for the band edges and the permittivity, and pydefect 0.10.1 for the correction", "known_error": "Twenty-four acceptors' levels were 0.26 eV from measured ones on average, and mostly too deep; formation energies were 0.5 eV off for Schottky and Frenkel pairs, nearly all in halides, and a like calculation of neutral oxygen vacancies was 0.8 eV off."}, "notes": ["Charges from +3 to −1 were calculated, in a supercell of 48 atoms whose images lie 12.1 Å apart. There, at one mean-value k-point, away from Γ, VASP relaxed 14 defect structures with PBEsol, and then, with r²SCAN+rVV10, the best at each charge that the defect held. A relaxation stops, often at its first step in the second functional, once it is predicted to gain under 4 meV more in the first or 8 meV in the second, and that gain is counted. One that runs out of steps may have up to 50 meV left. The size correction (after Kumagai and Oba) uses a static permittivity of 8.6 to 8.7 by axis.", "Only the nearest neighbours are listed, so longer bonds may be left out.", "The remaining notes are on the crystal's structure and ground state.", "The gap in r²SCAN+rVV10 is typically 20 to 30% too narrow, by our tests.", "With spin–orbit coupling a gap in r²SCAN+rVV10 is usually too narrow, so it needn't be nearer the real one than the gap without."], "caution": "Some of these results are doubtful; see the notes after them.", "structure": {"cell": {"a": 6.471, "c": 12.977}, "sites": [["Mg", "4a", 0, 0, 0], ["Cd", "4b", 0, 0, 0.5], ["Te", "8d", 0.2441, 0.25, 0.125]], "relaxed_in": "r²SCAN+rVV10", "starting_structure": "a calculated one from the Materials Project"}, "values": {"stable_charges": null, "transition_levels": null, "formation_energy_with_fermi_level_at_valence_band_top_eV": null, "formation_energy_with_fermi_level_in_mid_gap_eV": null}, "ground_state": {"method": "r²SCAN+rVV10", "program": "our DFT code", "energy_above_hull_meV_per_atom": 3, "magnetic_order": "none"}, "notes_on_the_results": {"notes": ["The band edges are HSE06's, by our DFT code, 2.5 eV apart. Aligned by the mean electrostatic potential, HSE06's valence-band top lies 0.25 eV below r²SCAN+rVV10's, and its conduction-band bottom 0.09 eV above r²SCAN+rVV10's, whose gap is 2.11 eV with the supercell's settings. These values leave out spin–orbit coupling, which narrows the ground state's gap by 0.26 eV. Unless it is said below, a deep level stays put while those edges move, so its depth changes by that edge's shift.", "The defect's levels aren't settled, since at a charge of +3 the whole cell rearranged. Started from the same rearrangement, the perfect supercell gains nothing that matters in PBEsol, so the rearrangement is the defect's own, and reaches too far for this cell.", "The study goes on without counting those runs of the defect, so none of the numbers below is settled. That leaves no calculated state at a charge of +3, though one there may be stable. It may lie far lower, so any formation energy below may be far too high, and any charge beyond those that were calculated is a guess. As the Fermi level rises through the gap, the defect's charge goes from +1 to 0, then −1. (+1/0) isn't settled: it comes out 0.01 eV above the valence-band top and 2.44 eV below the conduction-band bottom, but would move towards the trapped hole's level by as much as that one is too deep. The crossing (+1/−1) doesn't depend on that, and lies 0.10 eV above the valence-band top. (0/−1) lies 0.19 eV above the valence-band top and 2.26 eV below the conduction-band bottom: its hole traps itself on a single Te (one with 2 Cd and 2 Mg neighbours), though it is at the point of spreading. That comes from the closed shell's own orbital, counted from the band edge, which avoids the self-interaction that spreads such a carrier. This level moves with that edge, so HSE06's shift is no part of its depth. In our tests a carrier that spreads this far over its neighbours came out 0.2 to 0.3 eV too deep in a cell of the usual size. So this acceptor may really be shallow.", "At a charge of −1, it has 2 Mg at 2.03 Å and 2 Cd at 2.21 Å, where Te had 2 Mg at 2.78 Å and 2 Cd at 2.83 Å. At a charge of +1, it has 2 Mg at 2.08 Å, 1 Te at 2.16 Å and 1 Cd at 2.30 Å, where Te had 2 Mg at 2.78 Å and 2 Cd at 2.83 Å (of which 1 Cd is now 4.90 Å away), and lies 1.3 Å off the site, and one Te atom has moved 1.2 Å towards the defect's site. At a charge of 0 the defect has the trapped hole. 32% of its orbital is on one Te, with 17% in all on two more Te, up to 4.5 Å away. The first Te's 2 bonds to Mg, of 2.79 to 2.81 Å, lengthen by 0.04 Å, and its 2 bonds to Cd, of 2.84 to 2.96 Å, lengthen by between 0.13 and 0.17 Å.", "Formation energy, not settled: 2.14 eV with the Fermi level in mid-gap (3.17 eV at the valence-band top and 0.92 eV at the conduction-band bottom), under the conditions of growth that favour the defect most, with chemical potentials, counted from the elements at 0 K, of −1.03 eV for N and −1.03 eV for Te, in equilibrium with elemental Cd, N₂ gas at 1000 K and 1 bar and solid MgTe from the Materials Project. These energies put the crystal 3 meV per atom above its competing phases of other formulas, which is within the functional's error, so it is taken as level with them, which narrows the chemical potentials' range or fixes them.", "At a charge of 0 the defect can capture an electron from the conduction-band bottom, which frees 2.26 eV. Its luminescence isn't settled, since its levels aren't, so these numbers are only for information. The atoms then move, by 3.6 amu^½ Å in mass-weighted distance, and give 0.21 eV to phonons, so the emission peaks at 2.04 eV. Of that relaxation, 0.06 eV is the correction for the cell's size, mostly for the ions' polarisation beyond it. The motion and its forces are only those within the cell. By the forces that set off that motion, the phonons' mean energy is 20 meV, and so the Huang–Rhys factor is 11. That makes the band 0.15 eV wide at half its height in the cold, and 0.25 eV at 300 K. The two states' parabolas cross 4.9 eV up, which is the classical barrier to capture without light. Any error in HSE06's gap passes into these energies.", "At a charge of +3 at least one starting structure didn't settle, or rearranged the whole cell, and is left out.", "These further numbers aren't settled. A state at a charge of +3 isn't counted, since the whole cell rearranged. If it is counted, then by r²SCAN+rVV10's own states, at +3, +2, +1, 0 and −1, without the trapped one, the uncounted state at a charge of +3 misses being stable by 0.26 eV."]}, "run_times": {"this_property": ["Our DFT code, r²SCAN single point, 2 runs (8 atoms): 8 s (32 k-points) and 11 s (147 k-points) on 4 vCPUs (AMD EPYC).", "Our DFT code, r²SCAN single point with band energies, 3 runs (8 atoms): from 6 s (32 k-points, bands at 3 k-points) to 11 s (32 k-points, bands at 39 k-points) on 4 vCPUs (AMD EPYC), summing to 27 s.", "Our DFT code, HSE06 single point (8 atoms, 32 k-points): 25 s on 16 vCPUs (AMD EPYC).", "Our DFT code, r²SCAN DFPT Γ-point phonons, permittivity and Born charges with their ground state (8 atoms, 75 k-points, further k-points of its own for the field's response): 50 s on 16 vCPUs (AMD EPYC).", "pydefect, finite-size charge corrections, 24 runs: 2 to 3 s each on 4 vCPUs, summing to 53 s.", "Its runs, timed or not, include those on the perfect crystal, and any on an element, but not those behind its hull of competing phases."]}}